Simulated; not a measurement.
{"fragment": "Mo(CH2CHCH2)Cp", "formula": "MoC8H10", "abbreviations": {"Cp": "cyclopentadienyl, C5H5"}, "face": "Mo(111)", "about": "Part of a network of reactions for the thermal atomic layer deposition of Mo on itself. The slab was cut from the crystal at rev-vdW-DF2's lattice (a = 3.149 Å), and is 9.7 Å thick, with its lowest 50% of atoms held. In rev-vdW-DF2 its surface energy is 8% above that of the lowest face that was tried, (110). In rev-vdW-DF2's tests of this slab with Cl, CO and an adatom, a finer k-mesh than the energies' moved an energy of adsorption by up to 0.03 eV (1.5%), a wider cell (where the site was the same) by 0.010 eV (0.6%), and more held layers by 0.06 eV (3.7%), where the percentages are of those energies' mean size.", "method": "Plane-wave PAW DFT. rev-vdW-DF2 made the structures and vibrations, from starts that learned potentials proposed, and r²SCAN+rVV10, optB88-vdW and RPBE are single points on those structures. optB88-vdW is close kin to rev-vdW-DF2, so their agreement shows little, and RPBE has no dispersion, so it binds large fragments too weakly. A star marks what is adsorbed. Each fragment is alone in its cell on a clean face, where a film that grows is crowded and rough. Energies are electronic, with no zero-point energy unless they say so. The slab is Mo84, with its lowest 42 atoms held, in a cell of 1.20 nm² by 27.5 Å, with a dipole correction. Its k-mesh is 2×2 shifted for structures and 3×3 shifted for energies, which are extrapolated from a Gaussian smearing of 0.2 eV. Each energy had a search for lower electronic states. rev-vdW-DF2's also tested for a magnet, and the other methods have spin only where it found one. Free molecules and solids were relaxed in rev-vdW-DF2 too, in cells and meshes of their own, and each method has one cutoff for them and the slab. Atoms count as bonded within 1.22 times the sum of their covalent radii plus 0.1 Å, and hollows of different stacking aren't told apart. Wavenumbers are with the slab held still, so by the reduced mass the stretch of a bond to one of its atoms is too low, by up to about half where that atom is much the lighter.", "search": "The learned potential PET-MAD relaxed 112 starts, which were made by docking it at random sites. It then tried 96 changes to the lowest. Another learned potential relaxed 144 more starts. DFT relaxed 6 of the proposed structures. Its state came from none of those searches' starts, but from a second search or a saddle's descent.", "known_errors": ["Against 9 binding energies of H, O and small molecules on Ru, Rh and Ir, derived from measurements, the mean absolute error was 0.33 eV (29% of the mean size) in rev-vdW-DF2, 0.49 (43%) in r²SCAN+rVV10, 0.33 (29%) in optB88-vdW and 0.29 (25%) in RPBE. In rev-vdW-DF2, all of them were too strong. RPBE's error is mostly that of NH₃ and two alkanes, which it binds too weakly or not at all. In rev-vdW-DF2, 7 differences between them of over 0.2 eV (0.61 on average) were 25% off, and 100% had the right sign. So rev-vdW-DF2 missed our pass mark (0.2 eV and 25%, with differences under 50% off and 85% right in sign). Trends between faces are barely tested. No measured case had a halogen, a precursor or a large ligand, or was on Mo or a compound.", "In all 26 whole reactions that were checked against tabulated enthalpies (of metal halides, carbonyls and RuO₄), all four methods put the way from the gaseous precursor to the film too far uphill, by a mean 1.6 to 1.9 eV a molecule (47% to 57% of the mean size). Their spread doesn't show this error, and how it's shared among the steps is unknown.", "A random 75 early fragments were searched again, about three times as hard and from another seed. In rev-vdW-DF2 that found a state over 0.1 eV lower (3% of a mean formation energy) in 6 of them, by at most 0.8 eV. The larger ones among them had had about 50 to 65 starts on PET-MAD, where later ones have 112."], "first_starts_that_became_something_else_on_PET-MAD": {"MoH(cyclo[CCHCHCHCH])(CH2CHCH2)*": 7, "MoH(CH2CHCH)(Cp)*": 2, "MoH(CH2CCH2)(Cp)*": 2, "Mo(Cp)* + CH2CHCH2*": 1, "others": 1}, "formation_energy_eV": {"reaction": "Mo(solid) + 8 CH4(g) → Mo(CH2CHCH2)(Cp)* + 11 H2(g)", "rev-vdW-DF2": 5.35, "r²SCAN+rVV10": 5.98, "optB88-vdW": 5.48, "RPBE": 8.17, "range": "2.82 eV, 45% of their mean size (0.63 eV without RPBE)", "signs": "agree"}, "in_rev-vdW-DF2": {"bonded": "Mo to 7 Mo; C to 1 Mo (×6); H to 1 Mo (×2); C to 2 Mo", "bonds_to_the_slab_Å": {"Mo1–Mo(s)": [2.57, 2.69, 2.7, 2.79, 2.95, 3.13, 3.16], "C2–Mo(s)": [2.33], "H4–Mo(s)": [2.17], "C7–Mo(s)": [2.43, 2.44], "H9–Mo(s)": [2.02], "C10–Mo(s)": [2.38], "C12–Mo(s)": [2.3], "C14–Mo(s)": [2.35], "C16–Mo(s)": [2.43], "C18–Mo(s)": [2.44]}, "own_bonds_Å": {"Mo1–C2": 2.37, "Mo1–C5": 2.19, "C2–C5": 1.45, "Mo1–C7": 2.32, "C5–C7": 1.45, "C7–H9": 1.18, "Mo1–C12": 2.49, "C10–C12": 1.44, "C12–C14": 1.44, "C14–C16": 1.42, "C10–C18": 1.41, "C16–C18": 1.43}, "bader_charge_e": -0.99, "bader_charges_e": {"Mo1": 0.47, "C2": -0.35, "C5": -0.17, "C7": -0.41, "C10": -0.12, "C12": -0.25, "C14": -0.12, "C16": -0.13, "C18": -0.12}, "work_function_eV": {"clean": 4.27, "with_it": 3.63}, "d_band_centre_of_the_bonded_atoms_when_clean_eV": -0.17, "largest_move_of_a_slab_atom_Å": 0.37, "wavenumbers_cm-1": "42 83 111 130 153 175 193 207 236 244 298 302 355 364 436 526 564 570 675 699 739 748 770 783 795 803 849 880 923 941 946 975 992 1015 1027 1085 1092 1094 1137 1207 1275 1316 1325 1349 1357 1384 1392 2008 2597 2846 2900 3019 3038 3079 3095 3138 3140", "poses_and_their_eV_above_it_on_the_structures_mesh": [["Mo to 7 Mo; C to 1 Mo (×6); H to 1 Mo (×2); C to 2 Mo", 0.0], ["Mo to 7 Mo; C to 1 Mo (×8); H to 1 Mo", 0.08], ["Mo to 7 Mo; C to 1 Mo (×4); C to 2 Mo (×3); H to 1 Mo", 0.11], ["Mo to 7 Mo; C to 1 Mo (×3); C to 2 Mo (×4); H to 1 Mo (×2)", 0.15], ["Mo to 7 Mo; C to 1 Mo (×4); C to 2 Mo (×3)", 0.3]], "structure_Å": "Mo1 0.00 0.00 1.00; C2 -0.28 1.96 2.30; H3 -1.07 2.05 3.05; H4 0.01 2.99 1.90; C5 0.87 1.15 2.65; H6 1.00 0.72 3.64; C7 1.94 1.08 1.67; H8 2.89 0.64 2.02; H9 2.21 2.16 1.27; C10 -2.66 -1.31 2.46; H11 -3.17 -0.36 2.57; C12 -1.24 -1.52 2.54; H13 -0.51 -0.81 2.98; C14 -0.99 -2.93 2.41; H15 -0.02 -3.42 2.50; C16 -2.24 -3.57 2.22; H17 -2.41 -4.64 2.14; C18 -3.26 -2.57 2.25; H19 -4.33 -2.75 2.16; Mo(s) -0.12 -0.15 -1.56; Mo(s) -2.63 0.35 -0.67; Mo(s) 1.63 1.83 -0.64; Mo(s) 0.76 -2.58 -0.67; Mo(s) -1.78 -2.06 0.37; Mo(s) -1.03 2.33 0.12; Mo(s) 2.44 -0.69 0.08"}, "notes_on_the_results": {"doubts": ["It has a ring that lies on the slab, and holds its Mo by only one carbon, so it's well on the way to splitting."]}, "run_times": ["a search for a fragment's poses with the learned potential PET-MAD (103 atoms): 1,108 s on 16 vCPUs (AMD EPYC).", "relaxations with a learned potential, and not DFT (103 atoms): 28 s on one shared H100.", "rev-vdW-DF2 relaxation of a slab, 7 runs (84 to 103 atoms): 71 to 727 s each on 16 vCPUs (AMD EPYC, Intel Xeon).", "rev-vdW-DF2 single point on a slab, with a search for lower electronic states, 4 runs (84 to 103 atoms): 73 to 962 s each on 16 vCPUs (AMD EPYC, Intel Xeon).", "r²SCAN+rVV10 single point on a slab, with a search for lower electronic states, 2 runs (84 to 103 atoms): 220 to 258 s each on 16 vCPUs (AMD EPYC).", "optB88-vdW single point on a slab, with a search for lower electronic states, 2 runs (84 to 103 atoms): 70 to 94 s each on 16 vCPUs (AMD EPYC).", "RPBE single point on a slab, with a search for lower electronic states, 2 runs (84 to 103 atoms): 74 to 80 s each on 16 vCPUs (AMD EPYC).", "rev-vdW-DF2 force constants of an adsorbate by finite differences in the DFT code, 4 runs (103 atoms): 575 to 763 s each on 16 vCPUs (AMD EPYC)."]}